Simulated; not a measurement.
{"formula": "Bi6O5F8", "space_group": "P1", "property": "effective masses", "method": {"name": "r²SCAN without spin–orbit coupling or phonons, as the bare bands' conductivity masses, averaged over each edge's carriers at 300 K", "program": "The DFT code and BoltzTraP2 26.3.1"}, "notes": ["A carrier's mass is the harmonic mean over directions.", "The distance to the next band is the least at one k-point, among the states within 0.1 eV of the edge.", "A density-of-states mass gives the effective density of states at 300 K, and can lie under the conductivity mass where a band isn't parabolic.", "Spin–orbit coupling on its heavy atoms can change the masses markedly.", "Values are capped at 50 mₑ. A heavier mass is only rough, and the interpolation's noise can make it far too light.", "Coordinates of k are in the reciprocal axes of the conventional cell.", "The remaining notes are on the crystal's structure and ground state.", "With spin–orbit coupling a gap in r²SCAN is usually too narrow, so it needn't be nearer the real one than the gap without."], "caution": "Some of these results are doubtful; see the notes after them.", "values": {"electron_mass_mₑ": 0.69, "electron_masses_by_direction_mₑ": {"at 3° from the normal to the bc plane": 0.45, "at 4° from c": 0.63, "at 3° from b": 1.8}, "electron_density_of_states_mass_mₑ": 0.77, "effective_density_of_conduction_states_at_300_K_per_cm3": 1.7e+19, "conduction_bottom_at": "zone-boundary point k = (0, 0.5, 0)", "distance_to_the_next_conduction_band_eV": 0.69, "hole_mass_mₑ": 14, "hole_masses_by_direction_mₑ": {"along a": 5.9, "at 14° from b": 34, "at 14° from the normal to the ab plane": "over 50"}, "hole_density_of_states_mass_mₑ": 12, "effective_density_of_valence_states_at_300_K_per_cm3": 1e+21, "valence_top_at": "Γ", "distance_to_the_next_valence_band_eV": 0.09}, "structure": {"cell": {"a": 3.994, "b": 5.836, "c": 12.158, "alpha": 90.26, "beta": 90.33, "gamma": 90.32}, "sites": [["Bi", "1a", 0, 0, 0], ["Bi", "1a", -0.0636, 0.002, 0.6902], ["Bi", "1a", 0.5147, 0.4517, 0.5007], ["Bi", "1a", 0.5077, 0.412, 0.1665], ["Bi", "1a", 0.4955, 0.4334, 0.8347], ["Bi", "1a", 1.0057, 0.9844, 0.3213], ["O", "1a", 0.0182, 0.2196, 0.8494], ["O", "1a", 0.5117, 0.1954, 0.325], ["O", "1a", 0.5072, 0.1957, 0.0124], ["O", "1a", 0.5336, 0.2704, 0.6702], ["O", "1a", 1.0076, 0.2017, 0.1637], ["F", "1a", 0.0292, 0.6223, 0.7544], ["F", "1a", 0.5211, 0.7909, 0.5968], ["F", "1a", 0.5111, 0.7077, 0.3413], ["F", "1a", 0.4891, 0.6874, 0.0109], ["F", "1a", 0.5526, 0.9042, 0.8131], ["F", "1a", 1.013, 0.6329, 0.4815], ["F", "1a", 1.0054, 0.1807, 0.5001], ["F", "1a", 1.0035, 0.7191, 0.1786]], "relaxed_in": "r²SCAN", "starting_structure": "a calculated one from the Materials Project"}, "ground_state": {"method": "r²SCAN", "program": "dft", "energy_above_hull_meV_per_atom": 44, "magnetic_order": "none"}, "notes_on_the_results": {"notes": ["Holes, whose edge lies at Γ: 5.90 mₑ along a, 34.0 at 14° from b and 85 at 14° from the normal to the ab plane, with a harmonic mean of 14.2. Their density-of-states mass, with all bands and valleys, is 11.7 mₑ. At the edge's own wavevector, the next band lies 0.21 eV lower. Among the states within 0.1 eV of the edge, that vertical distance falls to about 0.09 eV.", "The remaining notes are on the crystal's structure and ground state.", "The crystal's relaxation moved far from the starting structure.", "Another structure of this formula, one from the Materials Project in space group P2_1/c, lies 10 meV per atom below the crystal.", "Without spin–orbit coupling, a wide gap in r²SCAN of an oxide of Bi is typically within about 10% of the measured edge of absorption."], "on_the_method": {"known_error": "We have no test on bands as narrow as its holes', whose masses depend strongly on the functional, and whose real carriers often hop as small polarons."}}, "run_times": {"this_property": ["r²SCAN single point with band energies, 5 runs (19 atoms, 32 k-points): from 31 s (bands at 100 k-points) to 72 s (bands at 262 k-points) on 16 vCPUs (Intel Xeon), summing to 4.8 min.", "BoltzTraP2, band interpolation and Boltzmann transport (19 atoms, 6 bands, 625 irreducible k-points): 7 s on 4 vCPUs (AMD EPYC).", "Together these used 77 vCPU-minutes."]}}